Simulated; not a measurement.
{"material": "amorphous Sn₅₁Zn₃₅In₁₄ oxide", "nominal_atomic_percent": {"In": 5.43, "O": 61.24, "Sn": 19.77, "Zn": 13.57}, "how_its_cells_were_made": "The learned potential PET-MAD-S 1.6 cooled 6 melts of about 102 atoms (starting temperature 3300 to 3700 K) at 73 to 82 K/ps, with its pressure corrected to DFT's, to 45% of their starting temperature, and then to 300 K in a few ps. VASP, in r²SCAN+rVV10 without spin, then relaxed each glass's atoms and volume at 0 K. Springs kept the hot anions from pairing. So fast a quench leaves more disorder than a real glass has, and the composition may really crystallise or unmix.", "cell": "Number 5 of 6. One cell's values scatter about the glass's.", "atoms_in_the_cell": {"In": 6, "O": 63, "Sn": 20, "Zn": 14}, "structure": {"method": "A learned potential's quench, last relaxed in r²SCAN+rVV10 by our DFT code.", "cubic_cell_side_angstrom": 10.932, "positions_angstrom": {"In": [[10.82, 0.56, 2.83], [5.78, 4.75, 9.87], [1.54, 6.58, 3.17], [5.86, 3.12, 2.64], [5.69, 0.88, 0.38], [9.56, 6.29, 6.21]], "O": [[6.34, 9.59, 7.26], [0.27, 8.49, 7.69], [0.67, 2.53, 2.91], [5.3, 0.81, 9.11], [2.33, 9.66, 10.05], [10.31, 9.31, 10.61], [3.77, 0.7, 1.02], [1.68, 7.21, 10.52], [1.72, 7.6, 5.13], [5.94, 7.13, 5.8], [1.38, 4.5, 9.52], [6.91, 10.06, 1.1], [4.08, 3.4, 9.59], [0.94, 10.0, 3.91], [9.88, 6.73, 9.34], [2.49, 2.63, 7.22], [1.07, 10.69, 1.29], [10.88, 7.51, 2.17], [1.82, 10.32, 6.55], [5.55, 7.67, 1.88], [5.95, 3.44, 7.43], [5.42, 6.03, 8.12], [1.87, 2.56, 0.54], [4.16, 5.7, 0.06], [0.41, 5.56, 7.07], [2.92, 0.91, 3.96], [8.65, 3.09, 5.62], [3.86, 4.85, 5.99], [1.67, 5.11, 1.58], [6.2, 4.22, 4.52], [9.78, 1.51, 0.58], [6.1, 1.1, 2.53], [9.97, 2.79, 8.32], [3.9, 3.57, 2.44], [2.6, 6.86, 8.02], [9.27, 9.88, 2.4], [8.35, 7.83, 7.31], [7.36, 8.81, 3.85], [10.04, 5.06, 4.45], [9.86, 7.87, 4.88], [2.53, 8.28, 2.04], [7.75, 1.42, 7.29], [7.87, 5.19, 6.79], [4.24, 0.98, 6.41], [7.17, 0.12, 5.1], [0.26, 1.81, 5.6], [8.4, 7.51, 1.1], [9.66, 4.38, 0.52], [1.74, 4.92, 4.55], [7.73, 3.89, 9.54], [7.59, 9.04, 9.57], [4.6, 9.36, 4.29], [7.73, 6.35, 3.64], [9.0, 1.2, 3.61], [7.63, 1.0, 10.34], [1.13, 0.99, 9.14], [9.65, 10.22, 5.91], [5.15, 8.4, 9.79], [6.2, 3.09, 0.51], [7.93, 3.47, 2.41], [7.03, 6.5, 10.11], [9.25, 10.66, 8.54], [3.96, 6.43, 3.53]], "Sn": [[8.15, 3.36, 7.66], [6.65, 8.17, 0.34], [9.03, 7.82, 2.96], [6.42, 7.74, 8.25], [2.18, 0.64, 10.81], [9.05, 1.14, 5.63], [5.81, 5.18, 6.32], [8.29, 2.91, 0.37], [2.26, 6.02, 6.22], [7.49, 10.76, 3.11], [9.53, 8.69, 8.84], [5.61, 7.64, 3.9], [8.2, 4.44, 4.1], [0.85, 6.33, 8.93], [0.42, 9.14, 5.61], [2.76, 4.29, 0.06], [7.17, 0.02, 8.6], [2.23, 1.17, 5.79], [4.4, 2.25, 7.95], [0.97, 8.7, 0.78]], "Zn": [[10.11, 1.21, 9.49], [1.44, 10.03, 8.39], [3.64, 4.56, 4.02], [0.32, 3.51, 4.59], [7.94, 9.17, 5.81], [2.66, 2.07, 2.46], [8.86, 6.0, 10.85], [2.89, 9.82, 3.45], [0.23, 3.71, 1.45], [3.36, 7.86, 9.66], [0.93, 3.02, 8.28], [3.85, 6.86, 1.55], [8.92, 10.52, 0.47], [5.32, 10.55, 5.64]]}}, "density": {"method": "The volume that VASP's r²SCAN+rVV10 gave after the learned potential's quench.", "known_error": "It was 4% from the measured density (root mean square) in 45 oxide glasses and dense films.", "g_per_cm3": 6.34}, "thermal_conductivity": {"method": "Calculated by the harmonic theory of Allen and Feldman, in r²SCAN+rVV10 without spin, by our plane-wave PAW DFT code. That relaxed the cell's atoms again at its volume, to 0.003 eV/Å, and found its force constants by perturbation theory, at 500 eV and Γ. They were interpolated to 4×4×4 wavevectors, with the long-ranged forces of the Born charges. A mode's diffusivity sums its couplings to the others by the heat flux, and we gave that sum's delta function a Gaussian's standard deviation of 0.97 meV, which is four spacings of the lower half of the modes. The modes have Bose–Einstein statistics, and the structure is frozen at every temperature. Anharmonicity, the long free paths of sound waves, any electrons' heat and a film's interfaces are left out.", "known_error": "It usually reads low, and it failed its check on films. For about 55 bulk oxide glasses at room temperature, it gave a median 0.8 of the measured value, and 0.65 to 1.1 for eight in ten. About a quarter of those were measured as diffusivities, which we multiplied by our own heat capacities. For 19 oxide and nitride films the median was 0.8 too, but that range was 0.5 to 1.6, and it predicted the changes between one laboratory's films no better than assuming none. In–Zn and In–Ga–Zn oxides read 0.45 to 0.75, and no oxide of Hf or Zr could be checked. Other temperatures are nearly unchecked, and the cold values can be much lower still, as Si₃N₄'s was at 100 K.", "at_300_k_w_per_m_k": 0.798, "along_x_y_and_z_at_300_k_w_per_m_k": [0.776, 0.777, 0.84], "by_temperature_w_per_m_k": {"100 K": 0.439, "150 K": 0.581, "200 K": 0.68, "250 K": 0.749, "300 K": 0.798, "400 K": 0.856, "500 K": 0.889, "600 K": 0.908}}, "dielectric_response": {"method": "Perturbation theory in r²SCAN+rVV10 by our DFT code, on a shifted 2×2×2 mesh, with the ions' part from the harmonic modes at Γ. One soft mode can dominate that part in a cell.", "known_error": "These weren't themselves checked against measurements. In 356 oxide cells both constants were a median 2% above those of a method in VASP, whose static constant erred by about 25% against measured oxides. That one was 1.6 to 1.8 times too high for five of nine films with much La or Zr, and only 0.4 to 0.6 of the four highest measured constants, those of Nb₂O₅, SrTa₂O₆, LaLuO₃ and a bismuth borate.", "electronic_dielectric_constant": 4.29, "static_dielectric_constant": 14.2, "mean_born_charges_e": {"In": 3.31, "O": -2.07, "Sn": 4.0, "Zn": 2.19}}, "run_times": ["r²SCAN+rVV10 relaxation, perturbation theory with a field and Allen–Feldman sums in our DFT code (103 atoms): 679 s on 16 vCPUs (AMD EPYC)."]}